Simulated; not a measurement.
{"formula": "U2Co21B6", "space_group": "Fm-3m", "property": "dilute substitutional solute", "of": {"solute": "Al"}, "method": {"name": "r²SCAN supercell, relaxed in a fixed cell and corrected for its strain", "program": "dft", "known_error": "In pure non-magnetic metals, plain r²SCAN missed 22 measured heats of solution by 0.13 eV on average and up to 0.5, 32 changes of volume by 0.6 Å³ and up to 3.8, with transition metals' the worst, and 18 bindings with a vacancy by 0.07 eV and up to 0.2, and all three heats at saturation were 0.3 to 0.7 eV too high; no compound was checked; no magnet was checked in this functional."}, "notes": ["One atom of Al took the place of one of Co or U or B in a ferrimagnetic supercell of 116 atoms that repeats every 10.6 Å, and the atoms were relaxed in the fixed cell. Each of five unlike sites was calculated.", "An element's sites are numbered in the order in which the structure lists them.", "The values leave out spin–orbit coupling.", "The remaining notes are on the crystal's structure and ground state.", "r²SCAN puts the magnetic metals Cr, Fe and Co too low in energy beside many of their compounds, so one that has been made can seem unstable, most of all where that element is among its competing phases.", "A partly filled 5f shell has several states in r²SCAN, and a calculation can end in one that is up to 0.1 eV per atom above the lowest, with another gap and another ranking of the magnetic orders. In our tests, r²SCAN's volumes for metals with moments on uranium ran from 4% too small to 7% too large.", "DFT can miss strong correlation in the 5f bands of uranium, so the real states at the Fermi level may be quite different.", "r²SCAN can give a metal moments that are too large, or that the real one lacks, and can choose the wrong order."], "caution": "The crystal's structure or ground state is in some doubt; see the notes after the results.", "values": {"replaces": "Co", "site": ["Co", "4a", 0, 0, 0], "heat_of_solution_from_its_element_eV": -1.04, "chemical_potential_of_the_replaced_atom_for_that_heat_from_its_element_eV": 0.0, "heat_of_solution_at_saturation_eV": 0.04, "change_of_volume_Å3_per_solute_atom": 1.4}, "structure": {"cell": {"a": 10.554}, "sites": [["U", "8c", 0.25, 0.25, 0.25], ["Co", "4a", 0, 0, 0], ["Co", "32f", 0.3829, 0.3829, 0.3829], ["Co", "48h", 0, 0.1697, 0.1697], ["B", "24e", 0.2737, 0, 0]], "relaxed_in": "r²SCAN", "starting_structure": "a measured one from the Crystallography Open Database"}, "ground_state": {"method": "r²SCAN", "program": "dft", "energy_above_hull_meV_per_atom": 6, "magnetic_order": "ferrimagnetic"}, "notes_on_the_results": {"notes": ["Its heat of solution on Co1 is −1.04 eV, counted from fcc Al (space group Fm-3m), so dissolving it gives off heat. That is for the growth of the host that favours the solute most, with a chemical potential, counted from the element at 0 K, of 0.00 eV for Co, in equilibrium with elemental Co. The heat would be −0.66 eV on U, −0.43 eV on Co3, 0.28 eV on Co2 and 1.20 eV on B, in the growth that favours each. At saturation the heat on Co1 is 0.04 eV, with chemical potentials, counted from the elements at 0 K, of −1.07 eV for Al and 0.00 eV for Co, in equilibrium with elemental Co and solid CoAl from the Materials Project. The higher the heat at saturation, the less dissolves.", "With the Al on Co1, relaxing moves the nearest atoms: 12 Co by 0.02 Å outwards; 6 B by under 0.01 Å. The Al stays on the site, and as nearest neighbours has 12 Co at 2.55 Å and 6 B at 2.89 Å. By the cell's stress and the host's bulk modulus, each atom of Al would swell the crystal by 1.4 Å³, or 13% of a mean atom's volume. The Al has next to no moment. It changes the crystal's net moment by −3.03 μB.", "On U the Al would change the volume by −4.9 Å³, and has 16 Co at 2.42 to 2.85 Å. On Co3 it would change the volume by +2.1 Å³, and has 2 B at 2.21 Å and 10 Co at 2.45 to 2.64 Å. On Co2 it would change the volume by +2.7 Å³, and has 3 B at 2.20 Å, 9 Co at 2.42 to 2.64 Å and 1 U at 2.81 Å. On B it would change the volume by +11.5 Å³, and has 8 Co at 2.27 Å.", "No site between the atoms was calculated. Each cell was relaxed again after the Al had been pushed 0.3 Å off its place, so that no symmetry could hold it. That gained no more than 0.02 eV. A lower form may still have been missed. Zero-point motion and the entropy of vibrations are left out.", "The remaining notes are on the crystal's structure and ground state.", "The ground state's moments on uranium are the spins alone, without the orbital moments that spin–orbit coupling brings. The real moments on uranium, and their order, may be quite different, and in many such metals they vanish."]}, "run_times": {"this_property": ["Choice of a supercell, 2 runs: 2 s each on 16 vCPUs (AMD EPYC).", "r²SCAN single point, 8 runs (spin-polarised): from 58 s (29 atoms, 8×8×8 k-mesh) to 19 min (116 atoms, 128 k-points) on 16 vCPUs, summing to 59 min.", "r²SCAN relaxation in a fixed cell, 15 runs (116 atoms, 3×3×3 k-mesh, spin-polarised): from 1.9 min (5 steps) to 31 min (6 steps) on 16 vCPUs, summing to 3.0 h.", "Together these used 63 vCPU-hours.", "Its runs, timed or not, include those on the perfect crystal, but not any shared ones behind its elements' energies and its competing phases."]}}